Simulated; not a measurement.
{"series": "Core levels after adsorption of the compounds MCl4 on dried amorphous SiO₂, with strained, exposed Si and 1.4 free OH per nm²", "what_changes": "the central atom M", "about": "These values are gathered from the members' own records, and the series may have further members that aren't given here. A pair of members is compared in the methods that have both. The methods disagree on it if two put it in opposite orders, each by more than any stated margin, and it's otherwise too close to tell if one is within that margin. Signs are counted likewise. A percentage is null where the mean size is within the margin. Agreement between methods doesn't show that they're right.", "quantities": [{"quantity": "shift of the named atom's line from the free molecule's, in eV", "methods_and_checks": ["Plane-wave PAW DFT in VASP 6.6.1, as the difference of total energies with and without a core hole, corrected on a surface for the hole's periodic images. Each functional takes the same structure, which r²SCAN+rVV10 in our DFT code relaxed, mostly from a learned potential's proposal. Each element's binding energies are tied to one measured line, so the functionals' agreement on their size shows little, and it's their changes between members that test them. The runs have a frozen core, and on our test molecules r²SCAN's 2p shifts of Al, Si, P and S were on average 6 to 7% larger than all-electron PySCF's, by up to 0.6 eV, and some metals' were off by as large a share or more. A small shift whose initial- and final-state parts nearly cancel can be off by a larger one. A member with unlike atoms of an element gives the sort that its note names. Unless the quantity names an element, that atom can be of another element from one member to the next, as the one that binds comes first. Outside metals each face has its own zero, its vacuum level, so a change of binding energy between faces includes that of their potentials, and spectra wouldn't show it as it stands. Members can differ in their site and coverage, and their own records have the known errors."], "members": [{"member": "ZrCl4", "note": "3d5/2 of Zr in ZrCl4, bonded to 4 Cl, and to O of the surface; counted from free ZrCl4's Zr bonded to 4 Cl; its sort is unchecked against measurements", "r²SCAN": -0.78, "HSE06": -0.76, "PBEsol": -0.83}, {"member": "HfCl4", "note": "4f7/2 of Hf in HfCl4, bonded to 4 Cl, and to O of the surface; counted from free HfCl4's Hf bonded to 4 Cl; its sort is unchecked against measurements", "r²SCAN": -0.81, "HSE06": -0.8, "PBEsol": -0.86}], "agreement": {"margin": 0.1, "all methods": {"on_each_member's_sign": {"agree": 2, "disagree": 0}, "on_each_pair's_order": {"agree": 0, "disagree": 0, "too_close_to_tell": 1}}, "HSE06 against r²SCAN": {"on_each_member's_sign": {"agree": 2, "disagree": 0}, "on_each_pair's_order": {"agree": 0, "disagree": 0, "too_close_to_tell": 1}, "mean_difference": 0.015, "mean_absolute_difference_as_percent_of_the_mean_size": 1.9, "mean_absolute_difference_in_changes_between_members_as_percent_of_their_mean_size": null}, "PBEsol against r²SCAN": {"on_each_member's_sign": {"agree": 2, "disagree": 0}, "on_each_pair's_order": {"agree": 0, "disagree": 0, "too_close_to_tell": 1}, "mean_difference": -0.05, "mean_absolute_difference_as_percent_of_the_mean_size": 6.3, "mean_absolute_difference_in_changes_between_members_as_percent_of_their_mean_size": null}}}, {"quantity": "Cl 2p3/2 binding energy from the clean face's vacuum level, in eV", "methods_and_checks": ["Plane-wave PAW DFT in VASP 6.6.1, as the difference of total energies with and without a core hole, corrected on a surface for the hole's periodic images. Each functional takes the same structure, which r²SCAN+rVV10 in our DFT code relaxed, mostly from a learned potential's proposal. Each element's binding energies are tied to one measured line, so the functionals' agreement on their size shows little, and it's their changes between members that test them. The runs have a frozen core, and on our test molecules r²SCAN's 2p shifts of Al, Si, P and S were on average 6 to 7% larger than all-electron PySCF's, by up to 0.6 eV, and some metals' were off by as large a share or more. A small shift whose initial- and final-state parts nearly cancel can be off by a larger one. A member with unlike atoms of an element gives the sort that its note names. Unless the quantity names an element, that atom can be of another element from one member to the next, as the one that binds comes first. Outside metals each face has its own zero, its vacuum level, so a change of binding energy between faces includes that of their potentials, and spectra wouldn't show it as it stands. Members can differ in their site and coverage, and their own records have the known errors."], "members": [{"member": "ZrCl4", "note": "2p3/2 of Cl in ZrCl4, bonded to Zr; its sort is unchecked against measurements", "r²SCAN": 204.88, "HSE06": 204.9, "PBEsol": 204.87}, {"member": "HfCl4", "note": "2p3/2 of Cl in HfCl4, bonded to Hf; its sort is unchecked against measurements", "r²SCAN": 204.98, "HSE06": 204.99, "PBEsol": 204.97}], "agreement": {"margin": 0.1, "all methods": {"on_each_member's_sign": {"agree": 2, "disagree": 0}, "on_each_pair's_order": {"agree": 0, "disagree": 0, "too_close_to_tell": 1}}, "HSE06 against r²SCAN": {"on_each_member's_sign": {"agree": 2, "disagree": 0}, "on_each_pair's_order": {"agree": 0, "disagree": 0, "too_close_to_tell": 1}, "mean_difference": 0.015, "mean_absolute_difference_as_percent_of_the_mean_size": 0.0, "mean_absolute_difference_in_changes_between_members_as_percent_of_their_mean_size": null}, "PBEsol against r²SCAN": {"on_each_member's_sign": {"agree": 2, "disagree": 0}, "on_each_pair's_order": {"agree": 0, "disagree": 0, "too_close_to_tell": 1}, "mean_difference": -0.01, "mean_absolute_difference_as_percent_of_the_mean_size": 0.0, "mean_absolute_difference_in_changes_between_members_as_percent_of_their_mean_size": null}}}, {"quantity": "shift from the substrate's own line, of a surface atom that the species has changed, in eV", "methods_and_checks": ["Plane-wave PAW DFT in VASP 6.6.1, as the difference of total energies with and without a core hole, corrected on a surface for the hole's periodic images. Each functional takes the same structure, which r²SCAN+rVV10 in our DFT code relaxed, mostly from a learned potential's proposal. Each element's binding energies are tied to one measured line, so the functionals' agreement on their size shows little, and it's their changes between members that test them. The runs have a frozen core, and on our test molecules r²SCAN's 2p shifts of Al, Si, P and S were on average 6 to 7% larger than all-electron PySCF's, by up to 0.6 eV, and some metals' were off by as large a share or more. A small shift whose initial- and final-state parts nearly cancel can be off by a larger one. A member with unlike atoms of an element gives the sort that its note names. Unless the quantity names an element, that atom can be of another element from one member to the next, as the one that binds comes first. Outside metals each face has its own zero, its vacuum level, so a change of binding energy between faces includes that of their potentials, and spectra wouldn't show it as it stands. Members can differ in their site and coverage, and their own records have the known errors."], "members": [{"member": "ZrCl4", "note": "1s of surface O bonded to H and Si, and to Zr of the species; its sort is unchecked against measurements", "r²SCAN": 1.46, "HSE06": 1.48, "PBEsol": 1.37}, {"member": "HfCl4", "note": "1s of surface O bonded to H and Si, and to Hf of the species; its sort is unchecked against measurements", "r²SCAN": 1.54, "HSE06": 1.55, "PBEsol": 1.44}], "agreement": {"margin": 0.1, "all methods": {"on_each_member's_sign": {"agree": 2, "disagree": 0}, "on_each_pair's_order": {"agree": 0, "disagree": 0, "too_close_to_tell": 1}}, "HSE06 against r²SCAN": {"on_each_member's_sign": {"agree": 2, "disagree": 0}, "on_each_pair's_order": {"agree": 0, "disagree": 0, "too_close_to_tell": 1}, "mean_difference": 0.015, "mean_absolute_difference_as_percent_of_the_mean_size": 1.0, "mean_absolute_difference_in_changes_between_members_as_percent_of_their_mean_size": null}, "PBEsol against r²SCAN": {"on_each_member's_sign": {"agree": 2, "disagree": 0}, "on_each_pair's_order": {"agree": 0, "disagree": 0, "too_close_to_tell": 1}, "mean_difference": -0.095, "mean_absolute_difference_as_percent_of_the_mean_size": 6.3, "mean_absolute_difference_in_changes_between_members_as_percent_of_their_mean_size": null}}}]}